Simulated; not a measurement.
{"material": "amorphous Ge₁₂Sb₁₁Te₇₇", "family": "selector and phase-change alloys", "design": {"base": "Te", "second": "Ge", "second_percent": 12, "third": "Sb", "third_percent": 11, "fourth": null, "fourth_percent": 0}, "nominal_atomic_percent": {"Ge": 12.0, "Sb": 11.0, "Te": 77.0}, "method": "One cell of this glass, which learned potentials quenched from the melt and DFT then relaxed. One cell's values scatter about the glass's. The melts were cooled under a load, which was chosen to bring six trial glasses near their measured densities. So fast a quench leaves more disorder than a real glass has, and the composition may really crystallise or unmix. VASP then calculated the cells in r²SCAN+rVV10 at one k-point, without spin. A cell counts as relaxed if no force is over 0.15 eV/Å. A learned potential proposes how the ions follow a strain or a field, and directions in which it slides are pinned. That can leave one cell's modulus a fifth too high. The moduli are Voigt's averages, an upper bound. Neighbours are counted within 0.4 Å of the sum of their covalent radii but not across four-membered rings, and their means are over the atoms. The mean bond length averages each kind of bond's median. The formation energy is from the elements' crystals and molecules, whose runs had their own cutoff and k-meshes, with no correction. The electrons' responses are plain r²SCAN's. The spectrum is of independent electrons on a finer mesh, with the empty bands raised by HSE06's shift. Tauc's line is fitted where α is 100,000 to 400,000 per cm. The index is at 1550 nm, from that spectrum alone. The index leaves out the defects' absorption, below the Tauc gap or under 0.25 eV in r²SCAN. A nearly gapless cell's index can be a fifth from the others'.", "check_against_measurements": {"summary": "Against measurements on chalcogenide films and glasses, this method's mean error, and its root-mean-square error in a change, were: density 3% low and 4% (32 cases, and 1 with no value); Young's modulus 14% low and 20% (32 cases); index 7% high and 11% (18 cases); dielectric constant κ 4% high and 24% (8 cases, and 2 with no value); Tauc gap 22% low and 29% (27 cases). Over amorphous materials of all sorts, they were 1% high and 2% for 50 bond lengths, and 1% high and 13% for 53 coordination numbers. Between like materials the Tauc gap did no better than predicting no change. There were too few cases to judge dielectric constant κ. No formation energy or thermal conductivity was compared.", "properties": {"density": {"bar": "met", "least_change_taken_as_resolved": "10%"}, "Young's modulus": {"bar": "missed, with an error in a change of 20%, against a bar of 13% and 44% for predicting no change", "least_change_taken_as_resolved": "22%"}, "refractive index": {"bar": "missed, with an error in a change of 11%, against a bar of 3.5% and 22% for predicting no change", "least_change_taken_as_resolved": "13%"}, "mean bond length": {"bar": "missed, with an error in a change of 2.7% among films, against a bar of 2% and 22% for predicting no change", "least_change_taken_as_resolved": "4%"}, "mean coordination number": {"bar": "missed, with an error in a change of 13% (15% among films), against a bar of 10% and 69% for predicting no change", "least_change_taken_as_resolved": "17%"}}, "failed": {"Tauc gap, between like materials": "an error in a change of 29%, against a bar of 9% and 24% for predicting no change"}}, "atoms_in_the_cell": {"Ge": 12, "Sb": 12, "Te": 79}, "density_g_per_cm3": 5.674, "youngs_modulus_gpa": 20.32, "mean_coordination": 2.718, "mean_bond_length_angstrom": 2.838, "formation_energy_ev_per_atom": 0.066, "refractive_index": 5.211, "tauc_gap_ev": 0.439, "bulk_modulus_gpa": 16.992, "shear_modulus_gpa": 7.811, "hse06_gap_between_levels_at_gamma_ev": 0.585, "failures": ["It gave no response to a field. The electrons didn't reach self-consistency."], "structure_from_the_learned_potential": {"cubic_cell_side_angstrom": 15.193, "positions_angstrom": {"Ge": [[7.938, 2.284, 13.042], [7.653, 6.138, 13.182], [3.945, 3.946, 4.669], [1.123, 0.963, 2.775], [13.887, 2.903, 0.786], [0.31, 2.858, 4.28], [7.699, 3.167, 3.299], [3.738, 7.366, 12.765], [12.628, 8.521, 2.582], [1.136, 9.988, 8.78], [12.519, 0.81, 4.272], [2.196, 1.773, 7.374]], "Sb": [[10.651, 12.968, 13.245], [1.979, 5.197, 10.023], [7.753, 10.189, 13.811], [4.185, 10.485, 6.396], [5.062, 10.423, 1.886], [5.964, 7.138, 4.326], [2.087, 6.975, 6.284], [5.194, 14.594, 8.05], [9.626, 8.197, 5.69], [14.856, 2.507, 6.883], [14.391, 5.153, 13.136], [1.716, 1.754, 14.208]], "Te": [[4.787, 5.616, 6.537], [10.544, 10.427, 7.198], [1.423, 11.34, 6.536], [1.116, 7.446, 12.334], [7.222, 2.353, 6.932], [14.843, 0.062, 10.095], [1.281, 11.473, 10.879], [3.729, 3.226, 8.844], [14.6, 8.953, 5.759], [11.562, 7.233, 12.432], [6.784, 12.269, 0.448], [3.932, 6.994, 0.195], [1.426, 13.959, 4.157], [6.585, 0.537, 1.04], [11.816, 14.379, 2.331], [7.68, 12.295, 11.842], [7.376, 0.602, 3.671], [4.936, 11.885, 8.937], [12.623, 7.063, 4.894], [3.53, 8.589, 3.915], [0.723, 4.574, 0.275], [3.607, 1.428, 5.156], [8.023, 14.32, 7.717], [10.636, 11.52, 10.766], [12.273, 3.549, 9.429], [11.164, 13.957, 9.465], [1.919, 12.827, 0.136], [0.159, 5.406, 7.851], [7.726, 11.45, 7.915], [3.218, 1.601, 1.406], [13.803, 10.433, 14.664], [13.044, 3.351, 3.319], [13.904, 9.112, 8.626], [13.01, 6.464, 0.801], [7.905, 0.724, 10.863], [9.019, 0.67, 14.861], [6.005, 3.691, 14.204], [12.268, 3.063, 14.003], [5.539, 13.443, 13.353], [7.222, 11.101, 3.853], [14.339, 14.911, 5.84], [0.074, 9.32, 2.754], [13.453, 12.977, 13.655], [5.667, 6.175, 11.182], [10.267, 13.088, 4.25], [8.908, 6.189, 8.641], [10.517, 1.032, 5.931], [1.692, 5.022, 3.718], [2.73, 10.051, 15.025], [14.598, 0.38, 0.853], [0.476, 3.207, 11.393], [3.796, 13.186, 2.541], [4.479, 9.904, 12.589], [10.332, 10.711, 14.865], [11.962, 0.467, 11.539], [13.566, 9.15, 12.096], [9.349, 6.163, 2.633], [10.436, 7.053, 15.164], [8.249, 3.528, 9.438], [5.1, 12.926, 5.116], [2.025, 14.626, 8.478], [12.39, 11.326, 4.93], [8.365, 4.546, 5.403], [9.425, 4.288, 12.186], [14.159, 12.611, 9.681], [11.716, 6.177, 8.829], [6.27, 8.829, 10.41], [3.097, 8.269, 8.683], [2.17, 14.332, 12.997], [5.175, 0.251, 10.808], [9.444, 3.593, 1.446], [13.992, 11.826, 2.465], [9.356, 9.331, 3.086], [5.443, 4.336, 2.568], [6.849, 8.554, 6.712], [8.978, 8.345, 11.612], [3.606, 3.403, 12.751], [11.323, 3.54, 6.731], [6.454, 7.921, 0.986]]}}, "structure_relaxed_by_dft": {"cubic_cell_side_angstrom": 15.373, "positions_angstrom": {"Ge": [[7.971, 2.218, 13.13], [7.928, 6.041, 13.398], [3.845, 4.084, 4.84], [1.177, 0.969, 2.817], [14.018, 2.858, 0.78], [0.338, 2.815, 4.42], [7.53, 3.516, 3.26], [3.576, 7.357, 12.807], [12.956, 8.603, 2.789], [1.201, 10.119, 8.955], [12.697, 0.724, 4.218], [2.172, 1.885, 7.644]], "Sb": [[10.611, 13.127, 13.401], [1.782, 5.315, 10.313], [7.801, 10.215, 13.987], [4.241, 10.623, 6.424], [4.989, 10.299, 1.828], [6.07, 7.219, 4.553], [2.053, 7.075, 6.517], [5.302, 14.646, 7.923], [9.865, 8.412, 5.84], [14.952, 2.488, 7.035], [14.374, 5.394, 13.483], [1.996, 1.957, 14.35]], "Te": [[4.779, 5.705, 6.736], [10.853, 10.789, 7.153], [1.527, 11.567, 6.767], [0.764, 7.695, 12.497], [7.244, 2.69, 6.79], [15.104, 0.068, 10.473], [1.354, 11.636, 11.048], [3.627, 3.496, 9.086], [14.879, 9.111, 5.95], [11.869, 7.38, 12.522], [6.69, 12.316, 0.511], [3.612, 7.159, 0.11], [1.433, 14.106, 4.186], [6.681, 0.527, 0.988], [12.197, 14.484, 2.204], [7.695, 12.188, 11.918], [7.145, 0.972, 3.688], [5.156, 11.977, 8.908], [13.001, 7.134, 5.099], [3.598, 8.591, 4.038], [0.741, 4.446, 0.278], [3.568, 1.551, 5.385], [8.248, 14.577, 8.185], [10.621, 11.51, 10.947], [12.216, 3.268, 9.351], [11.277, 13.94, 9.6], [1.749, 12.909, 15.369], [0.115, 5.492, 8.018], [7.89, 11.696, 7.742], [3.326, 1.643, 1.507], [13.879, 10.822, 15.048], [13.271, 3.301, 3.364], [14.146, 9.218, 8.795], [13.138, 6.472, 1.061], [7.941, 0.609, 10.856], [9.112, 0.669, 15.012], [6.326, 3.832, 14.606], [12.298, 3.149, 14.294], [5.736, 13.687, 13.548], [7.325, 10.984, 3.66], [14.462, 15.153, 5.96], [0.249, 9.392, 2.803], [13.426, 13.206, 13.748], [5.801, 6.196, 11.516], [10.551, 13.121, 3.962], [9.098, 6.131, 8.679], [10.534, 0.97, 5.656], [1.556, 5.108, 3.959], [2.647, 10.062, 15.147], [14.937, 0.407, 0.793], [0.08, 3.445, 11.622], [3.605, 13.122, 2.52], [4.488, 9.889, 12.697], [10.357, 10.899, 15.066], [12.194, 0.285, 11.53], [13.714, 9.434, 12.199], [9.265, 6.553, 2.431], [10.71, 7.17, 15.284], [8.36, 3.527, 9.439], [5.203, 12.92, 4.932], [2.319, 14.939, 8.864], [12.64, 11.476, 4.976], [8.47, 4.783, 5.352], [9.572, 4.167, 12.186], [14.511, 12.829, 9.774], [11.962, 5.931, 8.915], [6.39, 8.79, 10.637], [3.158, 8.404, 8.881], [2.848, 14.394, 13.309], [5.079, 0.304, 10.532], [9.111, 3.89, 1.266], [14.516, 11.881, 2.353], [9.747, 9.478, 3.193], [5.22, 4.737, 2.723], [7.15, 8.776, 6.909], [9.175, 8.474, 11.761], [4.061, 3.367, 12.916], [11.526, 3.376, 6.581], [6.254, 7.775, 0.894]]}}, "run_times": ["melt and quench on a learned NEP in LAMMPS, and an anneal on PET-MAD-S 1.6, 6 runs (97 to 103 atoms): 749 to 1,166 s each on 4 vCPUs (AMD EPYC).", "r²SCAN+rVV10 relaxation in VASP, 6 runs (97 to 103 atoms): 1,113 to 3,934 s each on 16 vCPUs (AMD EPYC, Intel Xeon).", "a step, with no result, 4 runs: 94 to 7,049 s each on 16 vCPUs (AMD EPYC, Intel Xeon).", "r²SCAN+rVV10 elastic constants in VASP, 6 runs (97 to 103 atoms): 988 to 2,369 s each on 16 vCPUs (AMD EPYC, Intel Xeon).", "HSE06 levels in VASP, 4 runs (97 to 103 atoms): 182 to 395 s each on 16 vCPUs (AMD EPYC, Intel Xeon).", "r²SCAN optical spectrum in VASP, 4 runs (97 to 103 atoms): 410 to 1,068 s each on 16 vCPUs (AMD EPYC, Intel Xeon)."]}